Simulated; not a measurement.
{"formula": "Cs2NaAlP2", "space_group": "Ibam", "property": "Bader charges", "method": {"name": "r²SCAN+rVV10, with Bader's analysis of the density", "program": "our DFT code", "known_error": "In our tests on over 100 crystals, our DFT code's and VASP's mean charges of an element differed by 0.01 e in the median, and by about 0.3 e at most, in perchlorates, where our DFT code's match a calculation with all the electrons."}, "notes": ["A Bader charge is not an oxidation state: in a salt it's usually smaller, and in an alloy it also counts how the atoms share the space.", "Our own script averages the atoms' charges, and gives any maximum of the density on a bond between two like atoms of a non-metal or metalloid to those atoms.", "The remaining notes are on the crystal's structure and ground state.", "The gap in r²SCAN+rVV10 is typically 20 to 30% too narrow, by our tests."], "caution": "The crystal's structure or ground state is in some doubt; see the notes after the results.", "structure": {"cell": {"a": 6.693, "b": 16.016, "c": 6.361}, "sites": [["Cs", "8j", 0.2256, 0.1764, 0], ["Na", "4a", 0, 0, 0.25], ["Al", "4b", 0.5, 0, 0.25], ["P", "8j", 0.1969, 0.4188, 0]], "relaxed_in": "r²SCAN+rVV10", "starting_structure": "a calculated one, made by putting other elements into a structure from the Materials Project or the Crystallography Open Database and relaxing it with the learned potential PET-OMat"}, "values": {"mean_charges_e": {"Cs": 0.69, "Na": 0.8, "Al": 2.08, "P": -2.13}, "mean_basin_volumes_Å3": {"Cs": 37.4, "Na": 9.5, "Al": 6.9, "P": 39.6}}, "ground_state": {"method": "r²SCAN+rVV10", "program": "our DFT code", "energy_above_hull_meV_per_atom": 0, "magnetic_order": "none"}, "notes_on_the_results": {"notes": ["The remaining notes are on the crystal's structure and ground state.", "The crystal's strongest bonds, judged by their lengths, formed layers before its relaxation, and now form a three-dimensional network."]}, "run_times": {"this_property": ["Our DFT code, r²SCAN+rVV10 single point with Bader charges (12 atoms, 120 k-points): 59 s on 4 vCPUs (Intel Xeon)."]}}